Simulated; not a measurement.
{"formula": "Li2O", "space_group": "Fm-3m", "property": "self-trapping of a carrier as a small polaron", "of": {"carrier": "electron"}, "method": {"name": "r²SCAN supercell at one k-point, searched from several distortions in PBEsol, with the carrier's self-interaction avoided by taking its energy from an orbital of the distorted, neutral cell and its forces from a run with a twentieth of it, and corrected for the cell's size", "program": "VASP 6.6.1, with our DFT code for the permittivities, and pydefect 0.10.1 for the correction", "known_error": "In 34 cases in oxides and halides, of which only three were free holes, it agreed with measurement on whether a carrier traps itself."}, "notes": ["The remaining notes are on the crystal's structure and ground state.", "The gap in r²SCAN is typically 20 to 30% too narrow, by our tests."], "values": {"trapping_energy_eV": null}, "structure": {"cell": {"a": 4.573}, "sites": [["Li", "8c", 0.25, 0.25, 0.25], ["O", "4a", 0, 0, 0]], "relaxed_in": "r²SCAN", "starting_structure": "a measured one from the Crystallography Open Database"}, "ground_state": {"method": "r²SCAN", "program": "our DFT code", "energy_above_hull_meV_per_atom": 0, "magnetic_order": "none"}, "notes_on_the_results": {"notes": ["The supercell has 81 atoms, and its images lie 9.7 Å apart. In that cell, at one mean-value k-point, away from Γ, VASP relaxed two starting distortions with PBEsol, in which none gave a state that counts as trapped, and then the likeliest of them with r²SCAN. In r²SCAN, at that k-point, the undistorted cell's lowest empty orbital is 76% on Li and 24% on O, counting only what lies within spheres about the atoms, which would miss much of it if it is s-like. The electron's level is the energy of the lowest empty orbital of the distorted, neutral cell.", "Self-trapping energy: not settled, since the electron keeps mostly to one part of the cell, but no two atoms hold a fifth of its orbital, which is the least that counts as localised here.", "No starting structure that finished left the electron localised."]}, "run_times": {"this_property": ["Our DFT code, r²SCAN single point (3 atoms, 7×7×7 k-mesh): 1 s on 4 vCPUs (AMD EPYC).", "Our DFT code, r²SCAN DFPT Γ-point phonons, permittivity and Born charges with their ground state (3 atoms, 7×7×7 k-mesh): 3 s on 4 vCPUs (AMD EPYC)."]}}